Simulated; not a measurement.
{"formula": "Ba2Lu2O5", "space_group": "P4/mmm", "property": "relaxed structure and formation energy", "method": {"name": "r²SCAN", "program": "dft", "known_error": "On oxides and halides in our tests, it missed measured formation enthalpies by 0.07 eV per atom and volumes by 1% on average. Its competing phases and elements may have used any of our builds. Put on one zero, their energies agreed within 0.13 meV per atom in nine of ten, but about one magnetic run in fifty ended in another state."}, "notes": ["A learned potential took the relaxation's first steps, and DFT finished it. No distortion of lower symmetry was looked for, except any that an order of spins or orbitals brings, so the crystal may be unstable against one.", "The hull is built from a list of measured and predicted phases of these elements, in the same method. Most of those were relaxed by a learned potential and then loosely by DFT, which in a few left the potential's cell as it was.", "A label such as Ba1 counts that element's sites, in the structure's order.", "The formation energy is relative to bcc Ba, hcp Lu (ferromagnetic in r²SCAN, unlike the real metal; the moments lower that metal by about 25 meV per Lu atom) and O₂ molecules.", "The gap in r²SCAN is typically 20 to 30% too narrow, by our tests."], "values": {"formation_energy_eV_per_atom": -3.338, "energy_above_hull_meV_per_atom": 68, "cohesive_energy_eV_per_atom": 6.33, "band_gap_eV": 2.36, "gap_is_direct": false, "least_direct_gap_eV": 2.43, "density_g_per_cm3": 7.57, "volume_Å3_per_atom": 17.17, "magnetic_order": "none", "dimensions_of_bonding": 3, "is_polar": false, "nearest_neighbours_Å": {"Lu–O": 2.05, "Ba–O": 2.79}, "neighbours": {"Ba1": "12 O (4 at 3.05 and 8 at 3.22 Å) [BaO₁₂ cuboctahedron]", "Ba2": "8 O at 2.79 Å [BaO₈ cube]", "Lu": "5 O (1 at 2.05 and 4 at 2.18 Å) [LuO₅ square pyramid]", "O1": "2 Lu at 2.05 Å (180° apart) and 4 Ba at 3.05 Å", "O2": "2 Lu at 2.18 Å (162° apart) and 4 Ba (2 at 2.79 and 2 at 3.22 Å)"}, "shortest_distances_of_other_pairs_Å": {"Ba–Lu": 3.67}, "lowest_mixture_of_other_formulas": [{"formula": "Ba3Lu4O9", "space_group": "R3", "share_of_atoms": 0.889, "formation_energy_eV_per_atom": -3.486, "structure_is_from": "the Materials Project"}, {"formula": "BaO", "space_group": "Fm-3m", "share_of_atoms": 0.111, "formation_energy_eV_per_atom": -2.759, "structure_is_from": "the Materials Project"}], "energy_above_that_mixture_meV_per_atom": 68}, "structure": {"cell": {"a": 4.307, "c": 8.331}, "sites": [["Ba", "1a", 0, 0, 0], ["Ba", "1b", 0, 0, 0.5], ["Lu", "2h", 0.5, 0.5, 0.2465], ["O", "1c", 0.5, 0.5, 0], ["O", "4i", 0, 0.5, 0.2869]], "relaxed_in": "r²SCAN", "before_relaxation": {"source": "a calculated one from the Open Quantum Materials Database", "space_group": "P4/mmm", "cell": {"a": 4.298, "c": 8.341}, "sites": [["Ba", "1a", 0, 0, 0], ["Ba", "1b", 0, 0, 0.5], ["Lu", "2h", 0.5, 0.5, 0.2449], ["O", "1c", 0.5, 0.5, 0], ["O", "4i", 0, 0.5, 0.2848]]}}, "notes_on_the_results": {"notes": ["Through its 12 O, Ba1 shares faces with 6 Ba and 8 Lu, and corners with 12 Ba. Through its 8 O, Ba2 shares faces with 2 Ba, edges with 4 Ba and 8 Lu, and corners with 8 Ba. Through its 5 O, Lu shares faces with 4 Ba, edges with 4 Ba, and corners with 5 Lu (Lu–O–Lu 162 to 180°).", "Another structure of this formula, one built by analogy in space group Pbam, lies 38 meV per atom below the crystal. That structure has a formation energy of −3.376 eV per atom and 17.1 Å³ per atom, and is listed with 18 atoms in its primitive cell. On its own mesh of k-points, that structure's gap is 3.2 eV in r²SCAN.", "No moments survive from a start with parallel spins.", "The band gap is indirect, from Z to M. The least direct gap lies at M."]}, "run_times": {"relaxation_and_ground_state": ["The learned potential PET-MAD, first guess at the structure, which DFT may not use (9 atoms): 11 s on 4 vCPUs (Intel Xeon).", "r²SCAN single point, 2 runs (9 atoms): 10 s (64 k-points, spin-polarised) and 14 s (294 k-points) on 4 vCPUs (AMD EPYC).", "r²SCAN relaxation (9 atoms, 64 k-points, 6 steps): 14 s on 4 vCPUs (AMD EPYC).", "r²SCAN single point with band energies, 2 runs (9 atoms, 64 k-points): 11 s (bands at 13 k-points) and 17 s (bands at 65 k-points) on 4 vCPUs (AMD EPYC).", "Together these used 5.1 vCPU-minutes."]}}